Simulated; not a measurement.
{"formula": "LaYZn2As2O2", "space_group": "P4mm", "property": "second-order optical susceptibility", "method": {"name": "r²SCAN perturbation theory to third order, for the electrons at low frequency with the ions held", "program": "The DFT code, with our own scripts for the figures over directions", "known_error": "In our tests on CdTe, ZnGeP₂, GaAs and ZnO, whose gaps in r²SCAN are under 1.5 eV, the largest entries were 1.2, 1.2, 1.35 and 3.2 times those measured with infrared light (ZnO's by Zu et al., arXiv:2304.14532), and a smaller entry was far rougher."}, "notes": ["The response has local fields but no excitons, and keeps r²SCAN's own gap, which is about 1.1 eV on its k-mesh, though a mesh can miss the band edges.", "d is half of χ⁽²⁾, in Voigt's notation with x, y and z along a, b and c. Symmetry, and Kleinman's at low frequency, gives the entries that aren't listed, and all change sign in the inverted crystal.", "A powder's d is Kurtz and Perry's root mean square over orientations, which ignores phase matching. The largest d is a size, without its sign.", "Miller's ratio is the powder's d over the cube of the mean linear susceptibility.", "r²SCAN can make the gap of an oxide of Zn far too narrow and the electrons' response too large, as in our tests it made ZnO's d₃₃ three times what Zu et al. (arXiv:2304.14532) measured.", "The remaining notes are on the crystal's structure and ground state.", "The gap in r²SCAN is typically 20 to 30% too narrow, by our tests."], "values": {"powder_d_pm_per_V": 2.93, "largest_d_with_pump_and_harmonic_polarised_alike_pm_per_V": 3.93, "light_polarised_for_that_d": "along c", "d_pm_per_V": {"d33": 3.93, "d31": -3.01}, "refractive_indices_for_light_polarised": {"across c": 3.124, "along c": 2.689}, "miller_ratio_pm_per_V": 0.006}, "structure": {"cell": {"a": 4.014, "c": 9.005}, "sites": [["La", "1a", 0, 0, 0], ["Y", "1b", 0.5, 0.5, 0.2555], ["Zn", "2c", 0.5, 0, 0.6294], ["As", "1a", 0, 0, 0.456], ["As", "1b", 0.5, 0.5, 0.8042], ["O", "2c", 0.5, 0, 0.1415]], "relaxed_in": "r²SCAN", "starting_structure": "a calculated one from the Open Quantum Materials Database"}, "ground_state": {"method": "r²SCAN", "program": "dft", "energy_above_hull_meV_per_atom": 10, "magnetic_order": "none"}, "run_times": {"this_property": ["r²SCAN DFPT Raman tensors and χ⁽²⁾ with their ground state (8 atoms, 108 k-points, 1,014-point k-mesh for the density and further k-points of its own for the field's response): 12 min on 16 vCPUs (Intel Xeon)."]}}